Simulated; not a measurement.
{"formula": "ZnF2", "space_group": "P4_2/mnm", "property": "relaxed structure and ground state", "method": {"name": "BEEF-vdW", "program": "VASP 6.6.1", "in_general": "The crystal is relaxed with density functional theory in VASP, a plane-wave PAW code, using BEEF-vdW, a nonlocal van der Waals functional that was trained on molecules, solids and surfaces, with spin. DFT starts from a learned potential's guess (PET-MAD or PET-OMat) where that lies near the starting structure, and from the starting structure too where the guess goes far. A few collinear magnetic orders are tried wherever a moment survives, and the relaxation keeps the starting symmetry unless such an order lowers it. All this is at 0 K, for perfectly ordered crystals, without zero-point energy, spin–orbit coupling or a Hubbard U. VASP gives the energies, forces and stresses, and our own optimiser moves the atoms and the cell, with the stress corrected for the finite cutoff."}, "values": {"volume_Å3_per_atom": 12.44, "density_g_per_cm3": 4.6, "formation_energy_eV_per_atom": -2.413, "band_gap_eV": 3.76, "least_direct_gap_eV": 3.79, "magnetic_order": "none"}, "structure": {"cell": {"a": 4.832, "c": 3.197}, "sites": [["Zn", "2a", 0, 0, 0], ["F", "4f", 0.3042, 0.3042, 0]], "relaxed_in": "BEEF-vdW", "starting_structure": "a measured one from the Crystallography Open Database", "before_relaxation": {"space_group": "P4_2/mnm", "cell": {"a": 4.704, "c": 3.134}, "sites": [["Zn", "2a", 0, 0, 0], ["F", "4f", 0.3035, 0.3035, 0]]}}, "measured": ["Measured at 293 K: a = 4.704 Å and c = 3.134 Å (O'Toole and Streltsov, Acta Crystallographica B, 2001; COD 2103615). The relaxed volume is 7.6% larger. In the measured cell, the relaxed fractional coordinates put every atom within 0.01 Å of its measured place."], "notes_on_the_results": {"notes": ["Relaxed ZnF₂: space group P4_2/mnm, 6 atoms in the primitive cell, 12.44 Å³ per atom, 4.60 g/cm³", "Neighbours: Zn has 6 F at 2.08 Å [ZnF₆ octahedron, angles 80 to 100°]. F has 3 Zn at 2.08 Å. The shortest Zn–Zn distance is 3.20 Å.", "Formation energy: −2.413 eV per atom, from hcp Zn (space group P6_3/mmc) and F₂ molecules.", "Magnetism: no moments survive from a start with parallel spins.", "Band gap (BEEF-vdW): 3.76 eV, indirect, from R to Γ. The least direct gap is 3.79 eV, at Γ."]}, "run_times": {"this_calculation": ["VASP, BEEF-vdW single point, 2 runs (6 atoms): 14 s (72 k-points, spin-polarised, light settings) and 32 s (250 k-points) on 16 vCPUs (Intel Xeon).", "The learned potential PET-OMat, finite-difference Hessian to precondition DFT's relaxation (6 atoms): 16 s on 4 vCPUs (AMD EPYC).", "VASP, BEEF-vdW relaxation (6 atoms, 72 k-points, 3 steps): 45 s on 16 vCPUs (Intel Xeon).", "VASP, BEEF-vdW single point with band energies (6 atoms, 175 k-points, bands at 111 k-points): 48 s on 16 vCPUs (Intel Xeon).", "Together these used 38 vCPU-minutes."]}}